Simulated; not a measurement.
{"formula": "CsSmGeSe4", "space_group": "P2_12_12_1", "property": "relaxed structure and ground state", "method": {"name": "r²SCAN+D3", "program": "our DFT code", "in_general": "The crystal is relaxed with density functional theory in our DFT code, a plane-wave PAW code, using r²SCAN+D3, with spin. That is r²SCAN, a meta-GGA functional, with the D3(BJ) correction for dispersion forces. DFT starts from a learned potential's guess (PET-MAD or PET-OMat) where that lies near the starting structure, and from the starting structure too where the guess goes far. A few collinear magnetic orders are tried wherever a moment survives, and the relaxation keeps the starting symmetry unless such an order lowers it. All this is at 0 K, for perfectly ordered crystals, without zero-point energy, spin–orbit coupling or a Hubbard U. D3 adds an attraction between pairs of atoms, whose strength goes by their elements and their numbers of neighbours. It is used with Becke–Johnson damping and without its three-body term. D4 has one, but its pair terms differ too, since they depend on charges and have other fitted numbers. In the binding between layers, chains or molecules, that difference outweighed the triples in about half of 38 crystals that we compared. For some elements the pairs' strength can change abruptly with the number of neighbours, which put steps of up to 75 meV per atom in the energies of their measured crystals as we scaled the cells. Such steps turned up with Cr, Mn, Fe, Co, Ni, Ge, Mo, Tc, Ru, Pd, In, Sn, W, Re, Tl and Pb, though seldom with some of them.", "caveats": ["Sm's empty 4f level may really lie below the conduction band, and narrow the gap.", "Holding 4f in the core leaves false steps in formation energy. Beyond La's own error against measurement, our sesquioxides in plain r²SCAN are bound too weakly by 0.4 eV for each Pr, 0.25 for Nd and 0.1 for Sm, and too strongly by up to 0.1 for Tb to Er and 0.2 for Tm.", "The steps are smaller in alloys. The energy above competing phases mostly cancels these steps. A frozen 4f shell overstates the lanthanides' contraction. In our r²SCAN tests against measured cells, insulators' volumes were typically 2% too large with Pr or Nd and 1 to 2% too small with Dy to Tm, against 0.5% too large with Y, La or Lu.", "Our PAW files hold the 4f electrons of Sm in the core, as those of a trivalent ion, so its 4f moments and levels are left out unless a method treats that shell by name."]}, "notes": ["Sm is calculated as trivalent, with its 4f electrons held in the core, so their moment and levels are left out. Its PAW file is pslibrary's, regenerated by Quantum ESPRESSO 7.5's atomic code with an added f projector that was set by agreement with VASP.", "Holding 4f in the core leaves false steps in formation energy. Beyond La's own error against measurement, our sesquioxides in plain r²SCAN are bound too weakly by 0.4 eV for each Pr, 0.25 for Nd and 0.1 for Sm, and too strongly by up to 0.1 for Tb to Er and 0.2 for Tm. Gd's and Lu's, with 4f in the valence, are 0.15 and 0.2 too weak on that scale. The steps are smaller in alloys. The energy above competing phases mostly cancels these steps. A frozen 4f shell overstates the lanthanides' contraction. In our r²SCAN tests against measured cells, insulators' volumes were typically 2% too large with Pr or Nd and 1 to 2% too small with Dy to Tm, against 0.5% too large with Y, La or Lu. Sm's empty 4f level may really lie below the conduction band, and narrow the gap.", "The dispersion term of r²SCAN+D3 can change abruptly with an atom's number of neighbours. As we scaled measured crystals' cells, this put steps of up to 5 meV per atom in the energies of some with Ge. We didn't check this crystal or its elements' references for such a step. One could make its cell and energy wrong."], "structure": {"cell": {"a": 6.728, "b": 7.079, "c": 18.296}, "sites": [["Cs", "4a", -0.0035, 0.0085, 0.0303], ["Sm", "4a", 0.2068, 0.5168, 0.7265], ["Ge", "4a", 0.2112, 0.0186, 0.3355], ["Se", "4a", 0.0544, 0.7394, 0.8564], ["Se", "4a", 0.063, 0.5156, 0.0874], ["Se", "4a", 0.0957, 0.2571, 0.8492], ["Se", "4a", 0.103, 0.0818, 0.2161]], "relaxed_in": "r²SCAN+D3", "starting_structure": "a measured one from the Crystallography Open Database", "before_relaxation": {"space_group": "P2_12_12_1", "cell": {"a": 6.707, "b": 7.067, "c": 18.334}, "sites": [["Cs", "4a", 0.007, 0.0073, 0.0307], ["Sm", "4a", 0.2068, 0.5184, 0.7265], ["Ge", "4a", 0.2108, 0.0177, 0.3356], ["Se", "4a", 0.0556, 0.7395, 0.8564], ["Se", "4a", 0.0641, 0.5145, 0.0879], ["Se", "4a", 0.0958, 0.2576, 0.8492], ["Se", "4a", 0.1034, 0.0794, 0.2161]]}}, "values": {"volume_Å3_per_atom": 31.12, "density_g_per_cm3": 5.12, "band_gap_eV": 2.09, "least_direct_gap_eV": 2.12, "magnetic_order_without_4f_moments": "none"}, "measured": ["Measured at 298 K: a = 6.707 Å, b = 7.067 Å and c = 18.334 Å (Martin and Dorhout, Inorganic Chemistry, 2003; COD 4310304). The relaxed volume is 0.3% larger. In the measured cell, the relaxed fractional coordinates put every atom within 0.08 Å of its measured place."], "notes_on_the_results": {"notes": ["Relaxed CsSmGeSe₄: space group P2_12_12_1, 28 atoms in the primitive cell, 31.12 Å³ per atom, 5.12 g/cm³", "Neighbours: Cs has 9 Se at 3.51 to 4.38 Å and 1 Ge at 4.08 Å [1 more Se at 4.63 Å]. Sm has 7 Se at 2.95 to 3.12 Å. Ge has 4 Se (1 at 2.32, 1 at 2.35 and 2 at 2.36 Å) [GeSe₄ tetrahedron, angles 102 to 116°]. Se1 and Se3 have 1 Ge at 2.36 Å, 2 Sm at 2.99 to 3.04 Å and 2 Cs at 3.73 to 4.03 Å. Se2 has 1 Ge at 2.32 Å, 1 Sm at 2.99 Å and 4 Cs (3 at 3.63 to 3.77 and 1 at 4.38 Å). Se4 has 1 Ge at 2.35 Å, 2 Sm at 2.95 and 3.12 Å and 1 Cs at 3.51 Å. The shortest Sm–Ge distance is 3.53 Å.", "DFT ends in this structure both from the starting structure and from a learned potential's guess.", "Formation energy: −1.373 eV per atom, from bcc Cs (space group Im-3m), rhombohedral Sm (space group R-3m), Ge (space group Fd-3m) and trigonal Se (space group P3_121).", "Magnetism: no moments survive from a start with parallel spins. Sm's 4f moment is left out, since its 4f electrons are held in the core.", "Band gap (r²SCAN+D3): 2.09 eV, indirect, from Γ to the zone-boundary point k = (0.5, 0, 0). The least direct gap is 2.12 eV, at Γ. Here k is in the reciprocal axes of the conventional cell."]}, "run_times": {"this_calculation": ["The learned potential PET-OMat, first guess at the structure, which DFT may not use (28 atoms): 8 s on 4 vCPUs (AMD EPYC).", "Our DFT code, r²SCAN+D3 single point, 2 runs (28 atoms, 12 k-points, spin-polarised): 53 to 56 s each on 4 vCPUs (AMD EPYC).", "Our DFT code, r²SCAN+D3 single point (28 atoms, 50 k-points): 21 s on 16 vCPUs (AMD EPYC).", "Our DFT code, r²SCAN+D3 relaxation, 2 runs (28 atoms): 44 s (12 k-points, 7 steps) and 49 s (8 k-points, 4 steps) on 16 vCPUs (Intel Xeon).", "Our DFT code, r²SCAN+D3 single point with band energies, 2 runs (28 atoms, 12 k-points): 64 s (bands at 16 k-points) and 1.8 min (bands at 34 k-points) on 16 vCPUs (Intel Xeon).", "s-dftd3, D3 dispersion energies at several volumes (28 atoms): 2 s on 4 vCPUs (AMD EPYC).", "Together these used 84 vCPU-minutes."]}}